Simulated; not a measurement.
{"formula": "Ba6Au2Ga", "space_group": "Fmmm", "property": "orbital make-up of the electronic states", "method": {"name": "r²SCAN+rVV10, with Löwdin's projections of the states", "program": "our DFT code", "known_error": "In our tests on 61 crystals, our DFT code and VASP agreed within 0.05 eV on a centre and 1 point on a share nine times in ten, but another choice of orbitals often changes a share by 10 to 60% of itself, and typically moves a centre by 0.1 eV, or by 0.3 for an early metal's d and 0.7 for a metal's p."}, "notes": ["Our DFT code projects the states on free atoms' orbitals, made orthogonal by Löwdin's method, and our own script averages over energy, so counts and shares are approximate.", "A shell's centre is the mean energy of the middle 80% of its filled states, over all its element's atoms, and its marks are the means around their 10% and 90% points. Its count includes its share of the bonds, so a formally empty shell has one too.", "Energies are from the Fermi level, and states are counted down to −12 eV, or −17 for Ba 5p, Ga 4s and Ga 4p. A shell may have gaps between its marks, so its centre is a mean and needn't be a level. Weight in a distant band can pull a mark far out, and the centre too.", "Densities of states are of both spins, and are converged to about 5%, except beside narrow peaks and in dips. Those at the Fermi level are averaged over about 0.1 eV, so beside a steep edge they take in its tail.", "The rest of the states lies in shells that aren't named, such as most elements' outer s, or in no orbital, as between the atoms. Most metals' empty p shells aren't projected on, so their neighbours' counts and shares take in part of that weight.", "The empty d shell of Ba is projected on for the shares, and not for the counts.", "The d shell of Ba is wide enough to take in part of the neighbours' states, so its weight at the Fermi level can be too high.", "These states are calculated without spin–orbit coupling, which would split Au 5d and Ba 5p."], "values": {"filled_shells": {"Ba 5p": {"electrons_per_atom": 6.0, "centre_eV": -14.35, "lower_mark_eV": -14.7, "upper_mark_eV": -14.0}, "Au 5d": {"electrons_per_atom": 9.8, "centre_eV": -4.54, "lower_mark_eV": -4.7, "upper_mark_eV": -4.4}, "Ga 4s": {"electrons_per_atom": 1.7, "centre_eV": -5.55, "lower_mark_eV": -5.9, "upper_mark_eV": -3.7}, "Ga 4p": {"electrons_per_atom": 3.3, "centre_eV": -0.85, "lower_mark_eV": -4.5, "upper_mark_eV": -0.3}}, "states_at_the_fermi_level_per_eV_per_atom": 0.73, "mean_states_per_eV_per_atom_in_ranges_from_the_fermi_level": {"−1.5 to 0 eV": 0.78, "−0.3 to 0 eV": 0.7, "0 to 0.3 eV": 0.75, "0 to 1.5 eV": 1.06}, "shares_at_the_fermi_level_percent": {"Ba 5d": 68, "Ga 4p": 9, "Au 5d": 2, "the rest": 21}, "states_at_the_fermi_level_per_eV_per_atom_of_its_element": {"Ba 5d": 0.74, "Au 5d": 0.052, "Ga 4s": 0.027, "Ga 4p": 0.6}}, "structure": {"cell": {"a": 5.737, "b": 15.253, "c": 17.137}, "sites": [["Ba", "8h", 0, 0.3746, 0], ["Ba", "16m", 0, 0.122, 0.1683], ["Au", "8i", 0, 0, 0.3377], ["Ga", "4a", 0, 0, 0]], "relaxed_in": "r²SCAN+rVV10", "starting_structure": "a calculated one from the Alexandria database"}, "ground_state": {"method": "r²SCAN+rVV10", "program": "our DFT code", "energy_above_hull_meV_per_atom": 0, "magnetic_order": "antiferromagnetic", "kind_of_order_is_decided_in_this_method": false}, "notes_on_the_results": {"notes": ["Within 1.5 eV of the Fermi level the density of states, per eV and atom and averaged over about 0.1 eV, is highest (1.60) at +0.95 eV. Within 1.5 eV of the Fermi level it is lowest (0.20) at the lower end of that range.", "The remaining notes are on the crystal's structure and ground state.", "The magnetic order is undecided, since the lowest states are too close to rank with confidence. Each spin is spread over several atoms or lies between them. The spin density's absolute value adds up to 1.91 μB per formula unit, and the moments within atomic spheres, without their signs, to 0.40. The state that counts as parallel spins has a net moment of 0.02 μB per formula unit, though part of that state's own spin density is opposed, so that its absolute value adds up to 0.56. DFT often gives a metal weak moments that the real one lacks, so this one's may not be real."]}, "run_times": {"this_property": ["Our DFT code, r²SCAN+rVV10 single point with density of states, 2 runs (18 atoms, 147 k-points, 720-point k-mesh for the density of states, spin-polarised): 7.4 to 9.9 min each on 16 vCPUs (Intel Xeon).", "Our DFT code, r²SCAN+rVV10 single point with density of states, 2 runs (18 atoms, 147 k-points, 720-point k-mesh for the density of states, spin-polarised): 18 to 27 min each on 32 vCPUs (Intel Xeon).", "Together these used 28 vCPU-hours.", "Of these, the runs added for the analysis of the shells (methods run: r²SCAN+rVV10) used 12 vCPU-hours.", "Of these, the runs added for the analysis of the Fermi level (methods run: r²SCAN+rVV10) used 17 vCPU-hours.", "A calculation may also rest on runs that weren't added for it."]}}